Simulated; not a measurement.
{"formula": "KCeMo2O8", "space_group": "P-3m1", "property": "magnetic ground state among collinear orders", "method": {"name": "r²SCAN+U (U = 1 eV on Ce and 2.7 eV on Mo)", "program": "dft", "known_error": "On oxides and halides of Ce and uranium we have tested it on only two measured magnets, which are too few to give its error."}, "notes": ["The moments are spins alone, and a site's is that within a sphere whose radius is about 0.4 of its atom's shortest bond.", "The electrons with a U may settle in several states, and this is the lowest that a search found in this cell. The moment on Ce is the spin alone, without the orbital moment, which opposes the spin and is usually larger.", "In our tests on UO₂, CeO₂ and CeF₃, the gap in r²SCAN+U was about 1 to 3 eV too narrow (against the measured gaps in Chen and Kaltsoyannis, J. Phys. Chem. C 126, 11426, 2022; Lukens et al., Chemical Science, 2023; and Itoh et al., Journal of Luminescence, 2009)."], "caution": "Some of these results are doubtful; see the notes after them.", "structure": {"cell": {"a": 6.05, "c": 7.525}, "sites": [["K", "1a", 0, 0, 0], ["Ce", "1b", 0, 0, 0.5], ["Mo", "2d", "1/3", "2/3", 0.2179], ["O", "2d", "1/3", "2/3", -0.0106], ["O", "6i", 0.1725, 0.8275, 0.296]], "relaxed_in": "r²SCAN+U (U = 1 eV on Ce and 2.7 eV on Mo)", "starting_structure": "a calculated one from the Alexandria database"}, "values": {"magnetic_order": "ferromagnetic", "kind_of_order_is_decided_in_this_method": false, "net_moment_μB_per_formula_unit": 1.0, "magnetisation_T": 0.049, "site_moments_μB": {"Ce": 0.95}, "list_of_orders": [{"order": "spins opposed in 2/3 of the Ce–Ce pairs at 6.05 Å and all at 7.53 Å", "energy_meV_per_magnetic_atom": -0.1}, {"order": "spins opposed in 2/3 of the Ce–Ce pairs at 6.05 Å and none at 7.53 Å", "energy_meV_per_magnetic_atom": 0.0}, {"order": "spins opposed in none of the Ce–Ce pairs at 6.05 Å and all at 7.53 Å", "energy_meV_per_magnetic_atom": 0.0}, {"order": "parallel spins", "energy_meV_per_magnetic_atom": 0}]}, "ground_state": {"method": "r²SCAN+U", "program": "dft", "energy_above_hull_meV_per_atom": 50}, "notes_on_the_results": {"notes": ["By their coarse meshes of k-points, the list's energies can be several meV off.", "The lowest orders that were compared lie within 1 meV per magnetic atom of each other, so in this method the crystal would order only below about 10 K, if at all, unless other pairs of spins couple more strongly.", "The crystal lies 50 meV per atom above another structure of this formula, one from the Materials Project in space group I-4.", "The magnetic order is undecided, since the lowest states are too close to rank with confidence. One of them has opposed spins and no net moment, and the values are for another.", "This is the lowest state found from five collinear starts. The list's distances and energies, per Ce, are from rougher runs with fewer k-points, on the structure relaxed from parallel spins. With the full k-points, and relaxed only where that promised a gain, the best other state lies within 0.1 meV per Ce of it. The list leaves out the state without moments, which lies at +959."]}}